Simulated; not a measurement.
{"material": "amorphous SiO₂/largely crystalline HfO₂ with an oxide layer of 50% Gd and 50% Ho", "family": "dipole layers between amorphous silica and largely crystalline hafnia", "design": {"dopant": "Ho", "codopant": "Gd", "share": 50}, "added_cations_1e14_per_cm2": {"Gd": 3.63, "Ho": 3.63}, "method": "Learned potentials made this structure. NEP89 quenched the two films, and PET-MAD relaxed them, and then, with every mass set to 25 u, melted the middle of the stack at 5000 K, held it at 3200 K for 4.5 ps, cooled it to 1400 K in 9 ps and then to 100 K, and relaxed it. r²SCAN in VASP at 420 eV (PAW, Γ point, dipole correction) then relaxed it for up to 12 steps, towards 0.12 eV/Å. Atoms tagged 0 stayed where the potentials put them, and those tagged 2 moved as one body. A threshold shift is the vacuum step of a blank, which is the same stack with a layer of HfO₂, less this stack's. The learned potential is poor for open 4f shells, so it melted Y in place of Gd, and only the DFT relaxation tells the two apart. There Gd is trivalent, with its 4f electrons held in the core, so their levels are left out of the gap. The learned potential is poor for open 4f shells, so it melted Y in place of Ho, and only the DFT relaxation tells the two apart. There Ho is trivalent, with its 4f electrons held in the core, so their levels are left out of the gap. Our DFT code has no PAW file of Eu, Gd or Yb with 4f in the core, so VASP calculated these cells. The undoped ones are our DFT code's.", "check_against_measurements": "This method missed its check: for six elements, differences between mean shifts were 0.32 V off, where 0.25 was allowed and predicting no change gives 0.44. That supports a large change's direction, and not its size. The other quantities are unchecked. Measured with Gd alone, in other stacks: about −0.35 V from a cap of unknown dose, though +0.11 V without the gate's silicon overlayer (Caraveo-Frescas et al., Applied Physics Letters, 2012). No measured shift was compared for Ho.", "limits": "There is no silicon channel, gate metal or fixed charge, and the layer was put at the interface by hand. The potentials have no explicit long-range electrostatics. PET-MAD's energies favour large dipoles more than r²SCAN's do, so it probably exaggerates differences between layers. The slab's free faces can set its gap. The melt's height is fixed by an assumed volume for each oxide, which the added thickness mostly repeats.", "note": "This is one small glass. Its step scatters from glass to glass by 0.6 to 1.2 V, depending on the layer, so only the mean of many is a prediction. A state's shares are of its weight inside VASP's PAW spheres, and another division would give other shares.", "caution": "Some of these results are doubtful; see the notes after them.", "zero_of_the_shifts": "The blank only adds HfO₂ to HfO₂, which should shift nothing, yet its vacuum step lies 0.26 ± 0.05 V from that of the stack with no layer, for an unknown cause. So the zero of these shifts is unsure by about that much, and those from the blank were mostly more negative than the measured ones.", "threshold_shift_of_all_cells_V": {"mean": -0.358, "standard_error": 0.07, "cells": 127, "mean_from_the_stack_with_no_layer": -0.099}, "r2SCAN": {"vacuum_step_hafnia_less_silica_eV": -1.592, "slab_gap_eV": 4.375, "highest_filled_state_shares": {"Si": 0.0, "O": 0.87, "Hf": 0.09, "Ho": 0.01, "Gd": 0.02}, "lowest_empty_state_shares": {"Si": 0.0, "O": 0.15, "Hf": 0.85, "Ho": 0.0, "Gd": 0.0}, "threshold_shift_V": -0.249, "largest_force_left_eV_per_angstrom": 0.252, "dopants": {"Gd": {"effective_coordination_number": 5.73, "oxygen_bond_angstrom": 2.336, "share_of_its_oxygens_on_Si": 0.4, "share_of_its_oxygens_on_Hf": 0.65}, "Ho": {"effective_coordination_number": 5.14, "oxygen_bond_angstrom": 2.234, "share_of_its_oxygens_on_Si": 0.62, "share_of_its_oxygens_on_Hf": 0.48}}, "Si_O_Si_bridges": 39, "oxygens_on_one_Si": 18, "O_O_bonds": 0}, "structure_from_the_learned_potentials": {"cell_angstrom": [10.5, 10.5, 29.0], "elements": "Si O O O O Si Si O O O Si O Si O O Si Si O Si Si O O O O O O O Si O O Si O O O O O O O Si O Si Si O O Si O Si O O O O Si O O O O Si O O O Si O O Si O O Si O O Si Si Si O O O O Hf O O Hf Hf O O O O O Hf O O O O O Hf O O O Hf O O O O O O Hf O O Hf Hf Hf O O O O O Hf O O Hf Hf Hf O O Hf O O Hf O O O O Hf Hf O O Hf O Hf O Hf Hf O Hf Hf O Ho O Gd O O O O O Gd O O O O Ho Gd O Ho O Ho Gd", "tags": "11111010010010001101010101001101001111001001101010010010000111100101101111211121121112111212112221221111212212122111111222222121212211222212222211111111111111111111", "positions_angstrom": [[4.905, 3.171, 13.531], [10.293, 8.305, 12.703], [1.877, 9.898, 12.325], [5.674, 6.687, 11.456], [8.497, 1.759, 13.684], [1.683, 9.349, 5.814], [9.225, 6.816, 9.535], [3.358, 4.165, 8.41], [4.925, 0.256, 5.572], [8.65, 8.031, 10.476], [9.61, 0.079, 5.999], [5.833, 0.377, 8.039], [3.773, 1.701, 11.194], [0.012, 7.313, 8.691], [5.95, 8.423, 5.242], [5.747, 9.278, 8.309], [8.403, 2.828, 9.835], [0.567, 4.168, 12.325], [7.364, 8.308, 6.087], [2.09, 1.18, 16.45], [2.105, 6.207, 7.658], [9.592, 5.742, 10.725], [8.967, 1.576, 5.821], [5.498, 1.916, 14.379], [4.511, 8.769, 7.363], [5.472, 8.671, 9.761], [7.072, 8.589, 7.67], [4.584, 9.181, 5.769], [8.13, 1.601, 10.904], [2.178, 1.792, 11.566], [1.116, 0.447, 8.119], [4.658, 2.777, 11.953], [8.209, 4.13, 6.511], [3.106, 8.949, 5.091], [8.119, 9.953, 12.371], [3.994, 9.141, 13.715], [6.265, 4.111, 13.465], [7.791, 7.586, 12.963], [8.014, 2.541, 6.743], [8.266, 6.064, 8.411], [8.847, 8.446, 12.075], [0.682, 6.831, 7.286], [0.907, 7.991, 6.208], [10.313, 0.806, 12.044], [4.667, 7.425, 10.491], [1.533, 2.036, 8.104], [8.721, 0.997, 12.259], [8.243, 2.182, 8.315], [1.525, 5.084, 10.03], [2.145, 10.183, 7.126], [6.48, 2.259, 6.335], [1.194, 0.524, 11.309], [10.131, 0.107, 7.556], [10.202, 5.732, 6.63], [0.879, 0.436, 15.615], [7.892, 6.78, 5.917], [8.597, 5.654, 6.861], [3.987, 2.076, 7.144], [8.492, 9.428, 5.679], [9.995, 3.275, 10.013], [0.218, 4.504, 10.82], [3.872, 6.419, 9.519], [7.446, 4.006, 10.308], [5.31, 1.259, 6.776], [0.48, 10.253, 5.12], [3.779, 1.879, 9.614], [3.064, 2.584, 8.342], [1.149, 0.061, 9.744], [3.475, 8.172, 11.305], [2.675, 5.5, 8.977], [3.456, 9.458, 12.253], [2.119, 6.47, 16.425], [3.702, 6.053, 16.453], [8.802, 10.022, 18.116], [1.924, 9.17, 22.095], [6.852, 10.198, 15.534], [7.027, 8.928, 18.423], [7.154, 10.369, 20.216], [8.923, 9.17, 22.094], [5.715, 6.479, 16.619], [1.699, 6.48, 19.758], [3.674, 8.843, 23.908], [0.237, 0.231, 20.155], [1.474, 3.144, 19.04], [1.88, 2.829, 16.461], [1.92, 1.197, 21.894], [0.088, 3.624, 17.59], [0.114, 5.242, 20.344], [10.259, 7.446, 19.081], [5.423, 3.918, 22.094], [3.848, 2.583, 19.84], [8.924, 3.921, 22.097], [5.568, 6.385, 19.815], [1.743, 8.055, 16.473], [3.673, 1.15, 23.848], [0.172, 6.403, 23.858], [3.675, 10.282, 22.377], [9.632, 1.973, 18.045], [7.174, 6.401, 23.853], [1.924, 3.921, 22.092], [7.303, 7.619, 19.918], [8.656, 5.158, 13.819], [1.935, 0.607, 17.987], [5.386, 1.234, 19.665], [0.176, 3.592, 23.907], [7.118, 5.112, 20.258], [5.423, 7.697, 23.484], [0.172, 10.284, 22.378], [7.097, 3.655, 17.934], [7.172, 3.592, 23.909], [9.894, 3.49, 15.652], [0.172, 8.845, 23.907], [8.921, 1.198, 21.897], [3.728, 0.109, 20.267], [5.525, 1.109, 16.222], [5.581, 5.044, 18.238], [5.724, 10.5, 18.054], [8.845, 0.956, 19.652], [8.902, 6.185, 19.742], [8.923, 7.698, 23.484], [8.924, 6.449, 21.9], [3.675, 6.401, 23.856], [5.423, 2.446, 23.483], [5.421, 1.196, 21.897], [0.173, 1.151, 23.85], [2.146, 1.411, 19.853], [7.172, 8.843, 23.908], [3.563, 0.784, 15.974], [5.421, 6.444, 21.9], [7.264, 2.332, 19.477], [8.923, 2.446, 23.483], [1.922, 7.698, 23.487], [8.931, 4.705, 18.238], [2.248, 8.225, 19.329], [0.174, 5.036, 22.384], [5.424, 9.168, 22.092], [3.674, 5.035, 22.382], [7.174, 1.15, 23.854], [7.936, 3.58, 14.712], [7.174, 5.033, 22.382], [1.922, 6.449, 21.903], [1.924, 2.446, 23.479], [7.175, 10.284, 22.38], [3.673, 3.592, 23.907], [1.001, 8.923, 14.44], [4.294, 0.202, 11.601], [8.467, 6.978, 15.102], [7.437, 2.276, 16.4], [1.598, 5.568, 17.777], [5.285, 7.675, 18.269], [5.225, 2.544, 17.708], [7.596, 7.425, 17.166], [8.963, 0.513, 15.993], [3.602, 5.545, 20.038], [9.571, 8.92, 15.376], [7.065, 4.896, 16.125], [6.198, 7.341, 14.935], [1.371, 3.963, 14.269], [0.726, 9.169, 18.203], [3.53, 3.745, 14.111], [7.285, 5.404, 11.946], [1.304, 5.95, 15.125], [3.482, 3.984, 18.196], [6.189, 9.089, 13.752]]}, "structure_after_r2SCAN": {"cell_angstrom": [10.5, 10.5, 29.0], "elements": "Si O O O O Si Si O O O Si O Si O O Si Si O Si Si O O O O O O O Si O O Si O O O O O O O Si O Si Si O O Si O Si O O O O Si O O O O Si O O O Si O O Si O O Si O O Si Si Si O O O O Hf O O Hf Hf O O O O O Hf O O O O O Hf O O O Hf O O O O O O Hf O O Hf Hf Hf O O O O O Hf O O Hf Hf Hf O O Hf O O Hf O O O O Hf Hf O O Hf O Hf O Hf Hf O Hf Hf O Ho O Gd O O O O O Gd O O O O Ho Gd O Ho O Ho Gd", "tags": "11111010010010001101010101001101001111001001101010010010000111100101101111211121121112111212112221221111212212122111111222222121212211222212222211111111111111111111", "positions_angstrom": [[4.651, 3.18, 13.47], [10.267, 8.238, 12.574], [1.703, 9.883, 12.28], [5.524, 6.933, 11.636], [8.202, 1.524, 13.555], [1.683, 9.349, 5.814], [9.22, 6.798, 9.511], [3.358, 4.165, 8.41], [4.925, 0.256, 5.572], [8.568, 7.998, 10.387], [9.61, 0.079, 5.999], [5.833, 0.377, 8.039], [3.64, 1.635, 11.183], [0.012, 7.313, 8.691], [5.95, 8.423, 5.242], [5.747, 9.278, 8.309], [8.321, 2.822, 9.824], [0.474, 4.088, 12.239], [7.364, 8.308, 6.087], [1.929, 0.859, 16.143], [2.105, 6.207, 7.658], [9.575, 5.741, 10.702], [8.967, 1.576, 5.821], [5.464, 2.075, 14.373], [4.511, 8.769, 7.363], [5.462, 8.671, 9.759], [7.072, 8.589, 7.67], [4.584, 9.181, 5.769], [7.974, 1.543, 10.811], [2.043, 1.763, 11.546], [1.116, 0.447, 8.119], [4.535, 2.72, 11.905], [8.209, 4.13, 6.511], [3.106, 8.949, 5.091], [8.008, 9.775, 12.222], [3.706, 8.83, 13.574], [5.906, 4.226, 13.375], [7.865, 7.355, 12.884], [8.014, 2.541, 6.743], [8.266, 6.064, 8.411], [8.811, 8.32, 11.982], [0.682, 6.831, 7.286], [0.907, 7.991, 6.208], [10.144, 0.787, 11.961], [4.574, 7.484, 10.474], [1.533, 2.036, 8.104], [8.532, 0.842, 12.128], [8.243, 2.182, 8.315], [1.49, 5.06, 9.986], [2.145, 10.183, 7.126], [6.48, 2.259, 6.335], [1.044, 0.508, 11.272], [10.131, 0.107, 7.556], [10.202, 5.732, 6.63], [0.746, 0.228, 15.196], [7.892, 6.78, 5.917], [8.597, 5.654, 6.861], [3.987, 2.076, 7.144], [8.492, 9.428, 5.679], [9.91, 3.267, 9.966], [0.16, 4.489, 10.754], [3.927, 6.334, 9.558], [7.367, 4.001, 10.32], [5.31, 1.259, 6.776], [0.48, 10.253, 5.12], [3.707, 1.797, 9.605], [3.064, 2.584, 8.342], [1.095, 0.031, 9.721], [3.26, 8.25, 11.035], [2.675, 5.5, 8.977], [3.241, 9.383, 12.162], [1.887, 6.043, 16.143], [3.47, 5.675, 16.044], [8.444, 9.578, 17.831], [1.603, 8.642, 21.745], [6.634, 9.949, 15.133], [6.711, 8.478, 18.185], [6.821, 9.851, 19.903], [8.602, 8.642, 21.743], [5.44, 6.052, 16.324], [1.372, 6.027, 19.438], [3.354, 8.316, 23.558], [-0.07, -0.288, 19.821], [1.176, 2.648, 18.811], [1.679, 2.49, 16.291], [1.599, 0.669, 21.543], [-0.2, 3.154, 17.374], [-0.216, 4.771, 20.007], [9.938, 6.937, 18.694], [5.102, 3.39, 21.743], [3.515, 2.062, 19.579], [8.603, 3.394, 21.747], [5.223, 5.941, 19.491], [1.631, 7.65, 16.172], [3.352, 0.623, 23.498], [-0.149, 5.875, 23.508], [3.354, 9.755, 22.027], [9.432, 1.454, 17.802], [6.853, 5.874, 23.503], [1.604, 3.394, 21.742], [6.964, 7.127, 19.663], [8.376, 4.79, 13.712], [1.722, 0.149, 17.616], [5.069, 0.752, 19.349], [-0.145, 3.064, 23.557], [6.784, 4.593, 19.859], [5.102, 7.17, 23.133], [-0.148, 9.757, 22.028], [6.742, 3.287, 17.828], [6.851, 3.064, 23.559], [9.607, 2.983, 15.479], [-0.148, 8.318, 23.556], [8.6, 0.67, 21.547], [3.434, -0.407, 19.925], [5.37, 0.778, 15.979], [5.178, 4.641, 17.951], [5.46, 10.069, 17.709], [8.537, 0.457, 19.338], [8.579, 5.732, 19.4], [8.602, 7.17, 23.134], [8.604, 5.921, 21.549], [3.354, 5.874, 23.505], [5.102, 1.918, 23.133], [5.1, 0.669, 21.547], [-0.148, 0.624, 23.5], [1.834, 0.878, 19.518], [6.851, 8.315, 23.558], [3.412, 0.547, 15.618], [5.1, 5.917, 21.55], [6.98, 1.82, 19.228], [8.602, 1.919, 23.133], [1.602, 7.171, 23.137], [8.645, 4.212, 17.973], [1.886, 7.77, 19.014], [-0.147, 4.509, 22.034], [5.103, 8.64, 21.741], [3.353, 4.508, 22.032], [6.853, 0.623, 23.504], [7.487, 3.248, 14.566], [6.853, 4.506, 22.032], [1.601, 5.921, 21.552], [1.603, 1.919, 23.129], [6.854, 9.757, 22.03], [3.352, 3.065, 23.557], [0.962, 8.707, 14.281], [4.147, 0.154, 11.674], [8.44, 6.64, 15.044], [7.2, 1.901, 16.302], [1.418, 5.141, 17.513], [4.988, 7.256, 17.966], [4.953, 2.118, 17.544], [7.367, 6.942, 17.013], [8.78, 0.289, 15.725], [3.278, 5.065, 19.757], [9.598, 8.58, 15.413], [6.743, 4.47, 16.013], [6.106, 6.968, 14.736], [1.042, 3.564, 14.138], [0.354, 8.708, 17.79], [3.204, 3.52, 14.022], [7.101, 5.357, 11.95], [0.886, 5.517, 14.98], [3.169, 3.498, 17.994], [5.974, 8.62, 13.431]]}, "notes_on_the_results": {"known_limit": "Where our DFT code holds a lanthanide's 4f shell in the core, it uses pslibrary's PAW files with an added f projector. That projector was set by agreement with VASP, so a repeat in VASP isn't wholly independent. "}, "run_times": ["melt and quench of 2 cells with the learned potential PET-MAD, 64 runs (164 atoms): 2,110 to 5,670 s each on 4 vCPUs (AMD EPYC, Intel Xeon).", "r²SCAN relaxation in VASP, 128 runs (164 atoms): 1,532 to 10,243 s each on 16 vCPUs (AMD EPYC, Intel Xeon).", "HSE06 single point in VASP, 4 runs (164 atoms): 1,679 to 2,540 s each on 16 vCPUs (AMD EPYC, Intel Xeon)."]}